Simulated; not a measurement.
{"formula": "Sc3PdZn2", "space_group": "P-3m1", "property": "orbital make-up of the electronic states", "method": {"name": "r²SCAN, with Löwdin's projections of the states", "program": "our DFT code", "known_error": "In our tests on 61 crystals, our DFT code and VASP agreed within 0.05 eV on a centre and 1 point on a share nine times in ten, but another choice of orbitals often changes a share by 10 to 60% of itself, and typically moves a centre by 0.1 eV, or by 0.3 for an early metal's d and 0.7 for a metal's p."}, "notes": ["Our DFT code projects the states on free atoms' orbitals, made orthogonal by Löwdin's method, and our own script averages over energy, so counts and shares are approximate.", "A shell's centre is the mean energy of the middle 80% of its filled states, over all its element's atoms, and its marks are the means around their 10% and 90% points. Its count includes its share of the bonds, so a formally empty shell has one too.", "In our tests against measurement (in arXiv:1505.05245 and arXiv:2007.11150), r²SCAN put the d states of Zn and Cd 1.6 to 3.2 eV too high.", "Energies are from the Fermi level, and states are counted down to −12 eV, or −17 for Sc 3d and Zn 3d. A shell may have gaps between its marks, so its centre is a mean and needn't be a level. Weight in a distant band can pull a mark far out, and the centre too.", "Densities of states are of both spins, and are converged to about 5%, except beside narrow peaks and in dips. Those at the Fermi level are averaged over about 0.1 eV, so beside a steep edge they take in its tail.", "The rest of the states lies in shells that aren't named, such as most elements' outer s, or in no orbital, as between the atoms. Most metals' empty p shells aren't projected on, so their neighbours' counts and shares take in part of that weight.", "The d shell of Sc is wide enough to take in part of the neighbours' states, so its weight in the filled states and at the Fermi level can be too high."], "values": {"filled_shells": {"Sc 3d": {"electrons_per_atom": 2.0, "centre_eV": -1.85, "lower_mark_eV": -4.6, "upper_mark_eV": -0.3}, "Pd 4d": {"electrons_per_atom": 9.3, "centre_eV": -3.63, "lower_mark_eV": -4.2, "upper_mark_eV": -2.9}, "Zn 3d": {"electrons_per_atom": 9.9, "centre_eV": -7.35, "lower_mark_eV": -7.5, "upper_mark_eV": -7.2}}, "states_at_the_fermi_level_per_eV_per_atom": 0.63, "mean_states_per_eV_per_atom_in_ranges_from_the_fermi_level": {"−1.5 to 0 eV": 0.61, "−0.3 to 0 eV": 0.55, "0 to 0.3 eV": 0.68, "0 to 1.5 eV": 0.97}, "shares_at_the_fermi_level_percent": {"Sc 3d": 67, "Pd 4d": 5, "Zn 3d": 1, "the rest": 27}, "states_at_the_fermi_level_per_eV_per_atom_of_its_element": {"Sc 3d": 0.85, "Pd 4d": 0.19, "Zn 3d": 0.014}}, "structure": {"cell": {"a": 4.69, "c": 5.749}, "sites": [["Sc", "1a", 0, 0, 0], ["Sc", "2d", "1/3", "2/3", 0.3378], ["Pd", "1b", 0, 0, 0.5], ["Zn", "2d", "1/3", "2/3", 0.8422]], "relaxed_in": "r²SCAN", "starting_structure": "a calculated one from the Alexandria database"}, "ground_state": {"method": "r²SCAN", "program": "our DFT code", "energy_above_hull_meV_per_atom": 6, "magnetic_order": "none"}, "notes_on_the_results": {"notes": ["Within 1.5 eV of the Fermi level the density of states, per eV and atom and averaged over about 0.1 eV, is highest (1.44) at +0.65 eV. It stays above half of that from +0.38 to +0.83 eV. Within 1.5 eV of the Fermi level it is lowest (0.49) at +0.90 eV."]}, "run_times": {"this_property": ["Our DFT code, r²SCAN single point with density of states (6 atoms, 486 k-points, 3,072-point k-mesh for the density of states): 10 s on 16 vCPUs (AMD EPYC)."]}}